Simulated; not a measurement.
{"formula": "Cs3KAg2Sb2", "space_group": "Pm", "property": "relaxed structure and formation energy", "method": {"name": "r²SCAN+rVV10", "program": "dft"}, "notes": ["A learned potential took the relaxation's first steps, and DFT finished it. No distortion of lower symmetry was looked for, except any that an order of spins or orbitals brings, so the crystal may be unstable against one.", "The values with spin–orbit coupling rest on a further run, with no atom moved. All the others leave it out.", "The hull is built from a list of measured and predicted phases of these elements, in the same method. Most of those were relaxed by a learned potential and then loosely by DFT, which in a few left the potential's cell as it was.", "In our tests the cohesive energies of 22 transition metals missed by 0.4 eV per atom on average, and a compound carries its elements' errors in proportion.", "A label such as Cs1 counts that element's sites, in the structure's order.", "The formation energy is relative to bcc Cs, bcc K, fcc Ag and rhombohedral Sb.", "Our list of phases has no other structure of this formula, so none was compared.", "The gap in r²SCAN+rVV10 is typically 20 to 30% too narrow, by our tests."], "structure": {"cell": {"a": 6.673, "b": 6.547, "c": 7.472, "beta": 106.61}, "sites": [["Cs", "1a", 0, 0, 0], ["Cs", "1a", 0.3646, 0, 0.6785], ["Cs", "1b", 0.0956, 0.5, 0.3457], ["K", "1b", 0.748, 0.5, 0.6652], ["Ag", "2c", 0.5452, 0.2436, 0.1811], ["Sb", "1a", 0.7916, 0, 0.4418], ["Sb", "1b", 0.3292, 0.5, 0.9144]], "relaxed_in": "r²SCAN+rVV10", "before_relaxation": {"source": "a calculated one from the Open Quantum Materials Database", "space_group": "Pm", "cell": {"a": 7.051, "b": 6.81, "c": 7.253, "beta": 106.69}, "sites": [["Cs", "1a", 0, 0, 0], ["Cs", "1a", 0.3454, 0, 0.6645], ["Cs", "1b", 0.0451, 0.5, 0.3494], ["K", "1b", 0.6998, 0.5, 0.6782], ["Ag", "2c", 0.5239, 0.2496, 0.1836], ["Sb", "1a", 0.7704, 0, 0.4357], ["Sb", "1b", 0.2944, 0.5, 0.9185]]}}, "values": {"formation_energy_eV_per_atom": -0.488, "energy_above_hull_meV_per_atom": 12, "cohesive_energy_eV_per_atom": 2.39, "band_gap_eV": 1.33, "gap_is_direct": true, "least_direct_gap_eV": 1.33, "density_g_per_cm3": 4.76, "volume_Å3_per_atom": 39.1, "magnetic_order": "none", "formation_energy_with_spin_orbit_eV_per_atom": -0.488, "band_gap_with_spin_orbit_eV": 1.32, "least_direct_gap_with_spin_orbit_eV": 1.32, "dimensions_of_bonding": 3, "is_polar": true, "nearest_neighbours_Å": {"Ag–Sb": 2.69, "K–Sb": 3.72, "Cs–Sb": 3.73, "Cs–K": 3.77, "Cs–Ag": 3.85}, "neighbours": {"Cs1": "4 Ag (2 at 3.85 and 2 at 3.99 Å), 4 Cs (1 at 3.88, 2 at 4.11 and 1 at 4.23 Å), 4 Sb (1 at 3.93, 1 at 4.00 and 2 at 4.09 Å) and 2 K at 4.17 Å", "Cs2": "4 Sb (1 at 3.73 and 3 at 3.76 Å), 4 Cs (1 at 3.88, 2 at 4.19 and 1 at 4.23 Å), 2 Ag at 3.94 Å and 2 K at 4.17 Å", "Cs3": "2 K at 3.77 and 4.33 Å, 4 Ag (2 at 3.90 and 2 at 3.93 Å), 4 Sb (1 at 3.96, 2 at 4.02 and 1 at 4.09 Å) and 4 Cs (2 at 4.11 and 2 at 4.19 Å)", "K": "4 Sb (2 at 3.72, 1 at 3.77 and 1 at 3.79 Å), 6 Cs (1 at 3.77, 4 at 4.17 and 1 at 4.33 Å) and 2 Ag at 3.87 Å", "Ag": "2 Sb at 2.69 Å (175° apart), 2 Ag at 3.19 and 3.36 Å, 5 Cs at 3.85 to 3.99 Å and 1 K at 3.87 Å", "Sb1 and Sb2": "2 Ag at 2.69 Å (73 to 77° apart), 2 K at 3.72 to 3.79 Å and 6 Cs at 3.73 to 4.09 Å"}, "lowest_mixture_of_other_formulas": [{"formula": "Cs2AgSb", "space_group": "Cmcm", "share_of_atoms": 0.5, "formation_energy_eV_per_atom": -0.504, "structure_is_by_analogy": true}, {"formula": "CsKAgSb", "space_group": "P2_1/m", "share_of_atoms": 0.5, "formation_energy_eV_per_atom": -0.496, "structure_is_from": "OQMD"}], "energy_above_that_mixture_meV_per_atom": 12}, "notes_on_the_results": {"notes": ["No moments survive from a start with parallel spins.", "The band gap is direct, at Γ."], "on_the_method": {"known_error": "On compounds with a large volume per atom in our tests, it missed measured formation enthalpies by 0.06 eV per atom and volumes by 1.7% on average. Its competing phases and elements may have used any of our builds. Put on one zero, their energies agreed within 0.13 meV per atom in nine of ten, but about one magnetic run in fifty ended in another state."}}, "run_times": {"relaxation_and_ground_state": ["The learned potential PET-MAD, first guess at the structure, which DFT may not use (8 atoms): 9 s on 4 vCPUs (Intel Xeon).", "r²SCAN+rVV10 single point, 2 runs (8 atoms): 15 s (3×3×3 k-mesh) and 28 s (30 k-points, spin-polarised) on 4 vCPUs (Intel Xeon).", "r²SCAN+rVV10 relaxation (8 atoms, 30 k-points, 7 steps): 42 s on 4 vCPUs (Intel Xeon).", "r²SCAN+rVV10 relaxation (8 atoms, 120 k-points, 3 steps): 18 s on 16 vCPUs (Intel Xeon).", "r²SCAN+rVV10 single point with band energies (8 atoms, 30 k-points, bands at 84 k-points): 16 s on 16 vCPUs (Intel Xeon).", "r²SCAN+rVV10 single point with band energies, 2 runs (8 atoms, 30 k-points): 20 s (bands at 10 k-points) and 25 s (bands at 21 k-points) on 4 vCPUs (Intel Xeon).", "r²SCAN+rVV10+SOC single point with band energies (8 atoms, 3×3×3 k-mesh, bands at 13 k-points): 13 s on 16 vCPUs (Intel Xeon).", "Together these used 22 vCPU-minutes."]}}